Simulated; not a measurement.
{"formula": "BaGa2B2O7", "space_group": "Cmcm", "property": "relaxed structure and formation energy", "method": {"name": "r²SCAN", "program": "dft", "known_error": "On oxides and halides in our tests, it missed measured formation enthalpies by 0.07 eV per atom and volumes by 1% on average. Its competing phases and elements may have used one too. Put on one zero, their energies agreed within 0.13 meV per atom in nine of ten, but about one magnetic run in fifty ended in another state."}, "notes": ["A learned potential took the relaxation's first steps, and DFT finished it. No distortion of lower symmetry was looked for, except any that an order of spins or orbitals brings, so the crystal may be unstable against one.", "The hull is built from a list of measured and predicted phases of these elements, in the same method. Most of those were relaxed by a learned potential and then loosely by DFT, which in a few left the potential's cell as it was.", "A label such as O1 counts that element's sites, in the structure's order.", "The formation energy is relative to bcc Ba, α-Ga, α-rhombohedral B and O₂ molecules.", "Our list of phases has no other structure of this formula, so none was compared.", "The gap in r²SCAN is typically 20 to 30% too narrow, by our tests."], "values": {"formation_energy_eV_per_atom": -2.57, "energy_above_hull_meV_per_atom": 0, "cohesive_energy_eV_per_atom": 5.9, "band_gap_eV": 4.87, "gap_is_direct": false, "least_direct_gap_eV": 4.88, "density_g_per_cm3": 4.59, "volume_Å3_per_atom": 12.37, "magnetic_order": "none", "dimensions_of_bonding": 3, "is_polar": false, "nearest_neighbours_Å": {"B–O": 1.35, "Ga–O": 1.84, "Ba–O": 2.73}, "neighbours": {"Ba": "8 O (4 at 2.73, 2 at 2.74 and 2 at 3.15 Å) [2 more O at 3.53 Å]", "Ga": "4 O (3 at 1.84 and 1 at 1.87 Å) [GaO₄ tetrahedron, angles 103 to 114°]", "B": "3 O (1 at 1.35, 1 at 1.37 and 1 at 1.40 Å)", "O1": "2 B at 1.40 Å (137° apart) and 2 Ba at 3.15 Å", "O2": "2 Ga at 1.84 Å (123° apart) and 2 Ba at 2.73 Å", "O3": "1 B at 1.37 Å, 1 Ga at 1.87 Å (B–O–Ga 110°) and 1 Ba at 2.74 Å", "O4": "1 B at 1.35 Å and 1 Ga at 1.84 Å (B–O–Ga 134°)"}, "shortest_distances_of_other_pairs_Å": {"Ga–Ga": 3.23, "Ba–Ga": 3.43}, "lowest_mixture_of_other_formulas": [{"formula": "Ba8Ga10O5(BO3)12", "space_group": "P-1", "share_of_atoms": 0.592, "formation_energy_eV_per_atom": -2.648, "structure_is_by_analogy": true}, {"formula": "Ga2O3", "space_group": "C2/m", "share_of_atoms": 0.208, "formation_energy_eV_per_atom": -2.087, "structure_is_from": "the Materials Project"}, {"formula": "BaB4O7", "space_group": "Pnma", "share_of_atoms": 0.2, "formation_energy_eV_per_atom": -2.807, "structure_is_from": "the Materials Project"}], "energy_above_that_mixture_meV_per_atom": -7}, "measured": ["Measured at an unlisted temperature: a = 11.743 Å, b = 8.708 Å and c = 5.804 Å (Park and Barbier, Journal of Solid State Chemistry, 2000; COD 6000028). The relaxed volume is 0.1% larger. In the measured cell, the relaxed fractional coordinates put every atom within 0.11 Å of its measured place.", "Measured: volume 12.36 Å³/atom (diffraction)."], "structure": {"cell": {"a": 11.707, "b": 8.73, "c": 5.81}, "sites": [["Ba", "4c", 0, 0.195, 0.25], ["Ga", "8g", 0.2085, 0.9191, 0.25], ["B", "8g", 0.1114, 0.6067, 0.25], ["O", "4c", 0, 0.6662, 0.25], ["O", "8e", 0.1336, 0, 0], ["O", "8g", 0.1336, 0.4531, 0.25], ["O", "8g", 0.1989, 0.7082, 0.25]], "relaxed_in": "r²SCAN", "before_relaxation": {"source": "a measured one from the Crystallography Open Database", "space_group": "Cmcm", "cell": {"a": 11.743, "b": 8.708, "c": 5.804}, "sites": [["Ba", "4c", 0, 0.1955, 0.25], ["Ga", "8g", 0.2076, 0.9181, 0.25], ["B", "8g", 0.1049, 0.6101, 0.25], ["O", "4c", 0, 0.6786, 0.25], ["O", "8e", 0.137, 0, 0], ["O", "8g", 0.1291, 0.4561, 0.25], ["O", "8g", 0.1993, 0.7031, 0.25]]}}, "notes_on_the_results": {"notes": ["Through its 8 O, Ba shares edges with 2 Ba and 2 Ga, and corners with 2 Ba, 6 Ga and 6 B. Through its 4 O, Ga shares an edge with 1 Ba, and corners with 3 Ba, 2 Ga (Ga–O–Ga 123°) and 2 B. Through its 3 O, B shares corners with 3 Ba, 2 Ga and 1 B (B–O–B 137°).", "The relaxed crystal is itself among the listed phases, one from the Materials Project, and the Materials Project or the COD lists a sample in its space group.", "No moments survive from a start with parallel spins.", "The band gap is indirect, from a point near k = (0, 0.67, 0) to Γ. The least direct gap lies at Γ. Here k is in the reciprocal axes of the conventional cell."]}, "run_times": {"relaxation_and_ground_state": ["r²SCAN single point, 2 runs (24 atoms): 19 s (36 k-points, spin-polarised) and 23 s (175 k-points) on 4 vCPUs (Intel Xeon 6975P-C).", "r²SCAN relaxation (24 atoms, 36 k-points, 5 steps): 20 s on 4 vCPUs (Intel Xeon 6975P-C).", "r²SCAN single point with band energies, 3 runs (24 atoms, 36 k-points): from 11 s (bands at 20 k-points) to 37 s (bands at 57 k-points) on 4 vCPUs, summing to 59 s.", "Together these used 8.1 vCPU-minutes."]}}